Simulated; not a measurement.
{"material": "amorphous As₅₀Te₄₀Se₁₀", "family": "infrared chalcogenide glasses", "design": {"base": "As", "second": "Se", "second_percent": 10, "third": "Te", "third_percent": 40, "fourth": null, "fourth_percent": 0}, "nominal_atomic_percent": {"As": 50.0, "Se": 10.0, "Te": 40.0}, "method": "One cell of this glass, which learned potentials quenched from the melt and DFT then relaxed. One cell's values scatter about the glass's. The melts were cooled under a load, which was chosen to bring six trial glasses near their measured densities. So fast a quench leaves more disorder than a real glass has, and the composition may really crystallise or unmix. VASP then calculated the cells in r²SCAN+rVV10 at one k-point, without spin. A cell counts as relaxed if no force is over 0.15 eV/Å. A learned potential proposes how the ions follow a strain or a field, and directions in which it slides are pinned. That can leave one cell's modulus a fifth too high. The moduli are Voigt's averages, an upper bound. Neighbours are counted within 0.4 Å of the sum of their covalent radii but not across four-membered rings, and their means are over the atoms. The mean bond length averages each kind of bond's median. The formation energy is from the elements' crystals and molecules, whose runs had their own cutoff and k-meshes, with no correction. The electrons' responses are plain r²SCAN's. The spectrum is of independent electrons on a finer mesh, with the empty bands raised by HSE06's shift. Tauc's line is fitted where α is 100,000 to 400,000 per cm. The index is at 1550 nm, from that spectrum alone. The index leaves out the defects' absorption, below the Tauc gap or under 0.25 eV in r²SCAN. A nearly gapless cell's index can be a fifth from the others'.", "check_against_measurements": {"summary": "Against measurements on chalcogenide films and glasses, this method's mean error, and its root-mean-square error in a change, were: density 3% low and 4% (32 cases, and 1 with no value); Young's modulus 14% low and 20% (32 cases); index 7% high and 11% (18 cases); dielectric constant κ 4% high and 24% (8 cases, and 2 with no value); Tauc gap 22% low and 29% (27 cases). Over amorphous materials of all sorts, they were 1% high and 2% for 50 bond lengths, and 1% high and 13% for 53 coordination numbers. Between like materials the Tauc gap did no better than predicting no change. There were too few cases to judge dielectric constant κ. No formation energy or thermal conductivity was compared.", "properties": {"density": {"bar": "met", "least_change_taken_as_resolved": "10%"}, "Young's modulus": {"bar": "missed, with an error in a change of 20%, against a bar of 13% and 44% for predicting no change", "least_change_taken_as_resolved": "22%"}, "refractive index": {"bar": "missed, with an error in a change of 11%, against a bar of 3.5% and 22% for predicting no change", "least_change_taken_as_resolved": "13%"}, "mean bond length": {"bar": "missed, with an error in a change of 2.7% among films, against a bar of 2% and 22% for predicting no change", "least_change_taken_as_resolved": "4%"}, "mean coordination number": {"bar": "missed, with an error in a change of 13% (15% among films), against a bar of 10% and 69% for predicting no change", "least_change_taken_as_resolved": "17%"}}, "failed": {"Tauc gap, between like materials": "an error in a change of 29%, against a bar of 9% and 24% for predicting no change"}}, "atoms_in_the_cell": {"As": 50, "Se": 10, "Te": 40}, "density_g_per_cm3": 5.301, "mean_coordination": 2.6, "mean_bond_length_angstrom": 2.607, "formation_energy_ev_per_atom": 0.097, "failures": ["It gave no elastic constants. They came out unstable, which this method's noise can cause."], "structure_from_the_learned_potential": {"cubic_cell_side_angstrom": 14.453, "positions_angstrom": {"As": [[12.273, 10.153, 12.695], [5.909, 3.657, 1.357], [5.534, 13.444, 7.947], [4.807, 0.637, 13.626], [0.094, 2.545, 10.576], [7.211, 10.022, 7.824], [10.993, 4.461, 6.515], [7.735, 14.057, 2.027], [10.162, 6.002, 4.756], [8.304, 8.262, 2.361], [1.233, 10.33, 0.953], [8.257, 6.071, 9.109], [9.877, 0.817, 1.755], [3.615, 4.632, 8.343], [6.084, 6.216, 10.322], [10.154, 8.086, 6.101], [7.335, 10.329, 1.355], [0.613, 5.003, 10.44], [4.808, 6.81, 8.255], [2.687, 2.531, 1.691], [10.133, 7.141, 13.148], [2.534, 2.099, 10.748], [7.683, 8.029, 6.42], [13.91, 10.672, 2.678], [2.315, 8.86, 6.629], [7.078, 1.33, 12.82], [10.607, 9.284, 14.394], [1.711, 13.434, 10.938], [11.739, 14.013, 2.895], [12.489, 13.514, 11.318], [10.786, 3.857, 0.492], [7.209, 14.335, 4.439], [2.1, 2.088, 13.214], [4.921, 1.364, 1.569], [1.312, 10.898, 7.627], [13.779, 10.92, 6.078], [2.783, 8.064, 8.932], [8.628, 1.37, 5.803], [5.101, 14.117, 10.288], [12.081, 3.374, 2.708], [12.514, 8.553, 2.85], [5.008, 1.232, 4.574], [11.687, 1.543, 8.203], [8.69, 11.536, 6.555], [14.153, 13.034, 9.508], [7.793, 5.253, 5.068], [3.041, 4.518, 10.783], [8.648, 11.854, 2.802], [0.265, 5.396, 4.434], [7.013, 11.859, 4.704]], "Se": [[7.54, 6.642, 0.809], [8.683, 10.601, 13.828], [5.444, 12.735, 13.647], [11.709, 6.027, 0.189], [10.999, 11.597, 11.239], [10.82, 0.319, 10.092], [13.285, 1.302, 2.242], [7.423, 3.424, 13.973], [4.227, 10.239, 6.374], [13.97, 4.791, 2.208]], "Te": [[13.236, 3.47, 5.628], [4.244, 12.367, 2.003], [3.957, 10.517, 9.372], [2.279, 10.884, 11.675], [2.783, 14.28, 5.198], [3.159, 9.668, 2.644], [7.498, 4.133, 7.444], [9.006, 4.384, 10.994], [14.33, 1.202, 8.263], [3.692, 4.585, 0.231], [8.899, 9.305, 9.658], [0.266, 4.089, 13.324], [1.905, 13.607, 2.631], [6.353, 8.692, 4.219], [13.466, 7.666, 5.134], [8.159, 13.588, 8.111], [12.358, 12.12, 1.074], [6.956, 12.701, 11.441], [2.53, 7.701, 12.559], [10.711, 9.923, 4.231], [11.739, 4.447, 10.417], [14.26, 10.15, 9.775], [12.016, 10.749, 8.004], [13.971, 13.454, 5.491], [11.176, 0.129, 5.94], [1.218, 5.562, 7.784], [10.175, 0.225, 13.702], [6.176, 2.12, 10.419], [2.833, 3.369, 4.281], [12.09, 7.823, 11.446], [0.822, 14.179, 13.3], [11.838, 6.247, 8.276], [2.244, 6.872, 2.572], [8.544, 3.086, 3.739], [4.871, 1.43, 7.23], [4.221, 5.782, 4.266], [0.544, 7.994, 14.44], [6.805, 8.376, 11.622], [5.233, 7.377, 14.019], [12.148, 2.341, 13.247]]}}, "structure_relaxed_by_dft": {"cubic_cell_side_angstrom": 14.454, "positions_angstrom": {"As": [[12.192, 10.025, 12.99], [6.061, 3.806, 1.351], [5.513, 13.541, 7.838], [4.905, 0.785, 13.514], [0.021, 2.443, 10.556], [7.22, 10.118, 7.824], [11.029, 4.563, 6.504], [7.795, 13.988, 2.041], [10.31, 6.09, 4.684], [8.193, 8.331, 2.523], [1.282, 10.275, 0.787], [8.101, 6.147, 8.81], [9.957, 0.643, 1.881], [3.401, 4.76, 8.127], [5.993, 6.303, 10.166], [10.154, 8.105, 6.132], [7.184, 10.352, 1.464], [0.544, 4.928, 10.651], [4.645, 6.954, 8.123], [2.712, 2.556, 1.554], [9.953, 7.04, 13.354], [2.488, 2.067, 10.539], [7.632, 8.117, 6.434], [14.066, 10.679, 2.602], [1.735, 9.606, 7.399], [7.146, 1.592, 12.673], [10.421, 9.162, 0.171], [1.672, 13.376, 10.879], [11.814, 13.783, 2.991], [12.537, 13.364, 11.34], [10.659, 3.715, 0.671], [7.22, 0.034, 4.431], [2.274, 2.089, 13.007], [4.999, 1.537, 1.449], [3.025, 11.642, 7.928], [13.267, 10.481, 6.027], [2.598, 7.994, 9.112], [8.72, 1.485, 5.718], [5.062, 14.143, 10.201], [12.066, 3.184, 2.784], [12.741, 8.532, 2.783], [4.593, 0.987, 4.536], [11.617, 1.485, 8.288], [8.764, 11.67, 6.658], [14.129, 12.627, 9.522], [7.907, 5.362, 4.828], [3.014, 4.49, 10.618], [8.594, 11.806, 2.915], [0.393, 5.138, 4.269], [7.058, 12.037, 4.862]], "Se": [[7.67, 6.626, 1.011], [8.582, 10.565, 13.951], [5.577, 12.877, 13.484], [11.589, 5.885, 0.327], [10.981, 11.509, 11.485], [10.795, 14.442, 10.009], [13.318, 1.129, 2.348], [7.065, 3.851, 13.612], [3.694, 10.237, 6.113], [13.924, 4.544, 2.12]], "Te": [[13.384, 3.607, 5.846], [4.261, 12.381, 1.947], [4.333, 10.508, 9.954], [2.242, 10.97, 11.797], [2.278, 14.035, 5.121], [3.454, 9.748, 2.225], [7.302, 4.225, 7.134], [8.857, 4.606, 10.818], [14.228, 1.091, 8.285], [3.774, 4.85, 0.361], [8.884, 9.273, 9.666], [0.383, 4.153, 13.184], [1.835, 13.594, 2.423], [6.162, 8.607, 4.272], [14.298, 7.733, 4.78], [8.138, 13.727, 8.172], [12.517, 12.103, 0.988], [7.139, 12.999, 11.349], [2.67, 7.646, 12.612], [11.075, 9.968, 4.337], [11.614, 4.515, 10.352], [14.264, 10.018, 10.098], [11.957, 10.422, 8.288], [13.849, 12.989, 5.716], [11.159, 0.2, 5.898], [1.193, 6.113, 7.688], [10.142, 0.135, 13.788], [6.142, 2.143, 10.253], [2.776, 3.037, 4.242], [11.903, 7.753, 11.653], [0.943, 14.272, 13.282], [11.642, 6.421, 8.277], [2.593, 6.495, 2.446], [8.581, 3.118, 3.594], [4.703, 1.478, 7.126], [4.35, 5.439, 4.361], [0.637, 7.844, 0.059], [6.892, 8.404, 11.527], [5.214, 7.423, 13.994], [11.893, 2.281, 13.248]]}}, "run_times": ["melt and quench on a learned NEP in LAMMPS, and an anneal on PET-MAD-S 1.6, 6 runs (100 atoms): 758 to 792 s each on 4 vCPUs (Intel Xeon).", "r²SCAN+rVV10 relaxation in VASP, 6 runs (100 atoms): 1,428 to 2,679 s each on 16 vCPUs (AMD EPYC, Intel Xeon).", "r²SCAN response to a field in VASP, 2 runs (100 atoms): 2,045 to 7,191 s each on 16 vCPUs (AMD EPYC).", "r²SCAN+rVV10 force constants in VASP, 2 runs (100 atoms): 611 to 633 s each on 16 vCPUs (AMD EPYC, Intel Xeon).", "r²SCAN+rVV10 elastic constants in VASP, 5 runs (100 atoms): 718 to 1,018 s each on 16 vCPUs (AMD EPYC, Intel Xeon).", "HSE06 levels in VASP, 4 runs (100 atoms): 177 to 547 s each on 16 vCPUs (AMD EPYC, Intel Xeon).", "r²SCAN optical spectrum in VASP, 4 runs (100 atoms): 584 to 824 s each on 16 vCPUs (AMD EPYC).", "r²SCAN response to a field in VASP, with no result, 2 runs: 188 to 11,323 s each on 16 vCPUs (AMD EPYC, Intel Xeon).", "r²SCAN+rVV10 elastic constants in VASP, with no result: 1,336 s on 16 vCPUs (AMD EPYC)."]}